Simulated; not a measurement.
{"molecule": "ZnMe(NEtMe)", "what": "The cross section and rate for the ionisation of (ethylmethylamido)(methyl)zinc by electrons, with its polarisability, in the gas", "formula": "C4H11NZn", "ligands": {"Me": "methyl", "NEtMe": "ethylmethylamido"}, "about": "Each species is calculated as one molecule in vacuum, in its lowest form found. Molecules are chosen to fill series, and some have never been made.", "series": ["The ions of MMe(NEtMe), in the gas", "The ions of Zn(NEtMe)X, in the gas", "The ions of ZnMeX, in the gas", "The ions of ZnMe₂₋ₙ(NEtMe)ₙ, in the gas"], "method": {"structure": "The lowest form found of the neutral, a singlet, from starts that the learned potential OrbMol-v2 proposed. It was relaxed in ωB97X-D3(BJ), in PySCF.", "cross_section": "The binary-encounter-Bethe (BEB) model of Kim and Rudd (Phys. Rev. A 50, 3954), a formula with no fitted constant, on the binding and kinetic energies of Hartree–Fock orbitals from PySCF 2.15.1. Those are in def2-TZVP. The level with the largest share (99%) of the orbital that ωB97X-D3(BJ)'s ion lacks is moved to ωB97M-V's vertical ionisation energy, as is any that lies above that, and the others keep Hartree–Fock's energies, which are often too deep. The rates depend strongly on those levels, so they're rougher than the peak. It's the total over all the ions that a collision gives, but leaves out excitation followed by autoionisation. Orbitals of like energies are listed together. Atoms beyond Ne have that basis uncontracted, and SBKJC core potentials, after Huo and Kim (Chem. Phys. Lett. 319, 576). Ionisation from those cores is left out.", "on_G₀W₀'s_levels": "The same sum, on ωB97X-D3(BJ)'s orbitals in that basis, with their binding energies from PySCF's G₀W₀ (density-fitted, by analytic continuation), and with no level moved. Each estimates a band of the photoelectron spectrum, without spin–orbit coupling, though beyond about 20 eV a real band often breaks up into satellites. Levels that DFT puts deeper than 40 eV only keep DFT's energies, and are marked so. A level's make-up is Löwdin's, in the free atoms' orbitals.", "dipole_and_polarisability": "ωB97M-V without its VV10 term, in PySCF, with all electrons in x2c-TZVPPall and diffuse functions. The polarisability is the electronic part alone, from the dipole in small static fields."}, "checks_against_measurements": ["On 13 measured peak cross sections of main-group molecules (etchants, CO2 and halides of Si, Ga, Ge and Sn), BEB on Hartree–Fock's levels is off by a mean of 1.54 Å² (20.6%), and it misses the limits that were set beforehand (20% in values, 50% in their differences, and 85% of those with the right sign). Its mean signed error is -9.8%, and its largest is 3.71 Å². Its differences between related molecules are 38% off, and 10 of the 11 that are clearly not zero have the right sign. On those 13, BEB on G₀W₀'s levels is off by 22.7%, and misses the limits too. On 7 more (alcohols, oxides of nitrogen and C2H2), which are too few to judge, the two are off by 12.5% and 20.6%, or 16.1% and 19.5% with a rough value for SiMe4.", "The rates, and the cross sections away from the peak, aren't checked.", "On 240 measured photoelectron bands up to 20 eV, of 50 small closed-shell molecules with no metal (matched in order), G₀W₀ is off by a mean of 0.24 eV (1.6%) and at most 1.0 eV, which passes the limit of 3% that was set beforehand. On 58 measured first bands of closed shells, many with heavy atoms, G₀W₀ is off by a mean of 0.15 eV (1.3%) and at most 0.5 eV, which passes the limit of 3% that was set beforehand. Radicals' aren't checked.", "On 16 measured polarisabilities (of hydrides, halides, three metallocenes and OsO4), ωB97M-V is off by a mean of 0.31 Å³ (3.6%), which passes the limit of 6% that was set beforehand, as do its trends. It had no case like this one, so this counts as unchecked."], "vertical_ionisation_energy_eV": {"ωB97M-V": 7.46, "PBE0-D3(BJ)": 7.31, "r²SCAN-D4": 7.25, "B2GP-PLYP-D3(BJ)": 7.47, "CCSD(T)": 7.55}, "Hartree–Fock_orbitals_[binding_eV,kinetic_eV,electrons]": [[8.6, 43.6, 2, "moved to the ionisation energy"], [10.6, 32.7, 2], [12.2, 44.8, 2], [13.1, 38.3, 2], [13.2, 28.6, 2], [14.2, 30.9, 4], [14.3, 28.8, 2], [15.1, 26.9, 2], [16.0, 37.0, 2], [16.5, 35.0, 2], [16.9, 26.5, 2], [20.2, 196.3, 2], [21.2, 297.6, 8], [21.9, 97.5, 2], [23.8, 41.4, 2], [24.7, 45.5, 2], [27.2, 37.5, 2], [31.6, 46.6, 2], [105.7, 151.2, 6], [158.0, 79.2, 2], [305.4, 436.0, 8], [421.9, 601.9, 2]], "BEB_cross_section_Å²": {"8 eV": 0.113, "10 eV": 0.554, "12 eV": 1.1, "15 eV": 2.48, "20 eV": 5.88, "30 eV": 10.9, "50 eV": 15.3, "70 eV": 16.3, "100 eV": 16.1, "200 eV": 13.1, "500 eV": 7.99, "1000 eV": 4.97}, "its_peak": {"eV": 77, "Å²": 16.4}, "BEB_rate_coefficient_for_Maxwellian_electrons_m³_per_s": {"kT = 2 eV": {"value": 6.9e-16, "with_the_methods'_highest_and_lowest_ionisation_energies": [6.6e-16, 7.8e-16]}, "kT = 3 eV": {"value": 4.2e-15, "with_the_methods'_highest_and_lowest_ionisation_energies": [4e-15, 4.4e-15]}, "kT = 5 eV": {"value": 2.3e-14, "with_the_methods'_highest_and_lowest_ionisation_energies": [2.3e-14, 2.4e-14]}, "kT = 10 eV": {"value": 1.1e-13, "with_the_methods'_highest_and_lowest_ionisation_energies": [1.1e-13, 1.1e-13]}}, "on_G₀W₀'s_levels": {"G₀W₀_levels_[binding_eV,kinetic_eV,electrons,make-up]": [[7.7, 46.9, 2, "74% N 2p"], [10.2, 35.8, 2, "61% C 2p, 20% N 2p"], [11.5, 55.0, 2, "28% C 2p, 26% Zn 4s"], [12.3, 39.6, 2, "64% C 2p"], [12.6, 29.5, 2, "52% C 2p, 45% H 1s"], [13.3, 35.7, 2, "53% C 2p, 35% H 1s"], [13.5, 40.2, 4, "56% C 2p, 38% H 1s"], [14.2, 28.6, 2, "57% C 2p, 33% H 1s"], [14.8, 65.2, 2, "49% C 2p, 20% H 1s"], [15.2, 64.4, 2, "50% C 2p"], [15.6, 47.2, 2, "56% C 2p, 25% H 1s"], [16.6, 236.6, 4, "76% Zn 3d"], [16.6, 264.1, 2, "87% Zn 3d"], [16.6, 300.2, 4, "98% Zn 3d"], [19.4, 49.6, 2, "26% H 1s, 25% C 2p"], [21.2, 40.3, 2, "39% C 2s, 33% H 1s"], [21.8, 38.3, 2, "53% C 2s, 40% H 1s"], [23.9, 38.1, 2, "52% C 2s, 26% H 1s"], [27.0, 47.0, 2, "41% N 2s, 30% C 2s"], [90.1, 150.6, 6, "100% Zn 3p", "DFT's"], [137.4, 78.8, 2, "99% Zn 3s", "DFT's"], [279.5, 435.5, 8, "99% C 1s", "DFT's"], [391.1, 601.4, 2, "100% N 1s", "DFT's"]], "BEB_cross_section_Å²": {"8 eV": 0.0491, "10 eV": 0.435, "12 eV": 1.04, "15 eV": 2.73, "20 eV": 6.4, "30 eV": 11.8, "50 eV": 16.4, "70 eV": 17.5, "100 eV": 17.3, "200 eV": 14.3, "500 eV": 8.82, "1000 eV": 5.5}, "its_peak": {"eV": 78, "Å²": 17.6}, "BEB_rate_coefficient_for_Maxwellian_electrons_m³_per_s": {"kT = 2 eV": 6.4e-16, "kT = 3 eV": 4.2e-15, "kT = 5 eV": 2.4e-14, "kT = 10 eV": 1.2e-13}, "agreement": "Its first level, at 7.73 eV, is 4% above ωB97M-V's vertical ionisation energy. Its peak is 7% above that on Hartree–Fock's levels, and its rate at kT = 3 eV is 1% above theirs."}, "in_ωB97M-V": {"dipole_moment_D": 0.24, "mean_polarisability_Å³": 13.0}, "atoms_in_ωB97X-D3(BJ)_Å": "Zn 0.000 0.000 0.000; C -0.837 -0.431 -1.686; H -1.789 -0.966 -1.539; H -0.186 -1.065 -2.311; H -1.056 0.487 -2.256; C 1.090 2.680 0.786; C 1.292 1.692 1.927; N 0.784 0.379 1.599; C 0.961 -0.581 2.664; H 1.614 2.342 -0.126; H 1.478 3.678 1.039; H 0.017 2.793 0.548; H 2.374 1.641 2.174; H 0.795 2.086 2.839; H 0.440 -0.274 3.595; H 0.562 -1.568 2.379; H 2.030 -0.722 2.927", "run_times": ["ωB97X-D3(BJ) relaxations of a neutral species, with its vibrations, and its single points in four functionals and with spin–orbit coupling, and its ions at that structure, its Hartree–Fock orbitals and its dipole in small fields, in PySCF (17 atoms): 631 s on 8 vCPUs (AMD EPYC).", "ωB97X-D3(BJ) single points of a neutral and its cation, with the neutral's Hartree–Fock orbitals and G0W0 levels, in PySCF (17 atoms): 131 s on 4 vCPUs (Intel Xeon)."]}